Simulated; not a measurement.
{"title": "A matched pair for the selective deposition of Ru: Ru(tmm)(CO)₃, with imidazole as the inhibitor, on TiN(100) and on Si₃N₄", "precursor": "Ru(tmm)(CO)₃ [tricarbonyl(trimethylenemethane)ruthenium]", "inhibitor": "imidazole", "series": ["Selective deposition: Ru(tmm)(CO)₃ [tricarbonyl(trimethylenemethane)ruthenium], after each inhibitor, on two surfaces. The first is bare TiN(100), and the second is amorphous Si₃N₄ with 4.3 NH₂ and 4.3 NH per nm²"], "method": "Plane-wave PAW DFT, on periodic slabs. Learned potentials quenched any glass and proposed the poses and paths, and r²SCAN+rVV10 refined the lowest, so it gives the structures, bond lengths and charges. The other functionals' energies are single points on those structures, with hybrids only where the slab has a gap. A lower pose or path may exist, and only a few sorts of first reaction were searched. On a layer those were up to three sorts at what is left of the surface, and one attack on the inhibitor.", "known_errors": "Such calculations failed our test of whether they predict a measured selectivity. A kinetic rule, which we fixed beforehand, turned their energies into a call of growth on one surface, on the other, or with no selectivity. It was right for 22 of 50 published cases (44%), where always saying “no selectivity” is right for 25. Of the 25 selective cases it got 6 and had 3 backwards, and it called 9 of the other 25 selective. Where all the functionals agreed it was right for 19 of 38. On 24 further cases it got 11, as does that same guess. This tests the slabs, the energies and that rule together, and says nothing of any one energy's accuracy. The simpler comparisons of rates that are given here weren't tested themselves, and neither they nor the methods' agreement should be read as a forecast of whether or where a film grows. Each surface is one small, ideal patch, which is taken to stay as it is. A rate is that of the most reactive site that was found, however scarce, so a face with few such sites can seem as reactive as one with many. Steps, grain boundaries, dirt, later reactions, the precursor's decomposition in the gas and the growth of nuclei are left out, so a ratio of first steps' rates isn't a film's selectivity. This method's transition states missed our check against measurements: r²SCAN+rVV10 put 18 of 19, mostly of small molecules on silicon and metals, lower against the gas than experiments do, and was off by 0.38 eV on average (76% of their mean size, or 3.7 decades in a rate at 250 °C), and rev-vdW-DF2 by 0.30 eV (59%). A second check judged r²SCAN+rVV10's mean errors by pass marks that we fixed beforehand. Its measurements are mostly of small molecules, and its desorptions mostly of weakly bound ones, near 200 K. The 55 free-energy barriers to desorption from metals were 22% off, mostly too high, which passes, but is no better than guessing one value for all (rev-vdW-DF2 was 30% off, mostly too low, and misses). Without Au and Ag r²SCAN+rVV10's error is 32%, which would miss. The 31 on bare oxides and graphite were 18% off, which passes (rev-vdW-DF2 was 29% off, and misses). The 20 prefactors of desorption were 1.5 decades off, mostly too high, which only just passes, but is no better than guessing one value for all. The 16 free-energy barriers to a first reaction on metals were 26% off, mostly too low, which misses (rev-vdW-DF2 was 26% off, mostly too low, and misses). The 14 free-energy barriers to a layer's decomposition on metals were 51% off, mostly too high, which misses, and is no better than guessing one value for all (rev-vdW-DF2 was 50% off, and misses). The worst was four times too high, in a perfect layer that left its fragments no free site, and 3 more layers gave no value. The 10 chances that a precursor reacts at a collision were 4.2 decades off, too high in 8, which misses, and is no better than guessing one value for all (rev-vdW-DF2 was 4.0 decades off, too high in 8, and misses). About half of those references are our estimates from the dose that saturates a face, whereas the calculation is for its best site. The 12 chances that H₂ or CH₄ reacts at a collision with a metal were 1.6 decades off, too high in 12, which passes (rev-vdW-DF2 was 1.0 decades off, too high in 10, and passes). The 43 full layers' densities were 27% off, which misses. On metals the outcome was right for 42 of 43 molecules that react on heating, and 18 of 27 that leave whole, which misses. Another 5 of its slowest cases hadn't ended. No rate was checked for a precursor of Mo, Ru or Hf, on a native oxide, or for any precursor on a layer. The Si₃N₄ slab isn't in its lowest form. The values here count from the slab as it was prepared, unless they say otherwise.", "definitions": "Energies are electronic ones, in eV, with no zero-point term. A binding energy, a top and a reaction energy count from the surface and the molecule apart, and are negative where they lie lower. A reaction's top is its highest saddle, or what stands in for one, and its products may lie higher still. Its barrier is that top above the whole molecule's bound state, as it's given. No barrier was searched between that state and the gas or a path's start, so the desorption barrier is taken as the binding's size. A reaction's values are those of the site where its path was followed, and its product may lie lower at another. A table of the fastest reaction's rates takes each method's own fastest at each temperature. But on a layer each reaction's way in from the gas was followed too, and gives the top where it's the harder step. A star marks what is bound to the surface, and ·H a molecule or ligand that has taken up a hydrogen.", "rates": {"about": "Rates are by transition-state theory, from each named method's energies on r²SCAN+rVV10's structures, with a value for each temperature. The spread is the range of the methods' logarithms. rev-vdW-DF2 and optB88-vdW are close kin, so their agreement shows little. Gases are ideal, with their translation, rigid rotation, symmetry number and spin. Calculated vibrations are r²SCAN+rVV10's harmonic ones, of the whole molecule and of the surface's light atoms that it engages. A small imaginary one counts as real, and any under 50 cm⁻¹ is raised to that. Estimated vibrations come from a rule of ours, which turns a gas's rigid motions into soft vibrations and is fitted to calculated ones, so their prefactors are only typical ones. On 919 calculated states, most of them outside that fit, it misses the free energy's thermal part by 12% on average (about 13-fold in a rate at 280 °C), and by far more with bulky ligands, so it's shifted to match a like calculated state where there is one. For a bulky precursor that is bonded or reacting on an insulator's layer, that shift instead comes from fits of ours to how tightly its structure is held, made on about 4,000 calculated states. With each face left out in turn, they miss those states' thermal part by 5% on average (about threefold in a rate at 250 °C). They're less sure in the most crowded states, and at a top that is no saddle. On a conductor's layer the same fits are used, and are less sure, since they were made on insulators. They're corrected there by half of their mean miss on the clean face, for that precursor or else for others. Every site is taken to cover 0.2 nm², to match the calculated one, to ignore its neighbours and to trap each molecule that strikes it while it's empty. Desorption follows from that by detailed balance. “At once” marks a constant over kT/h, about 10¹³ s⁻¹, where this theory fails and no spread is given. A reaction's rate is how fast an unreacted site is converted for good, if that were its only reaction. A product can fall back until its by-product leaves, or until a further step uses it up, which is assumed to take a second. Only the time that a site spends unreacted is counted, so a rate can exceed that step's. An H atom that splits off an arriving molecule on a metal is assumed not to return. The rate includes the wait for a molecule, so it can't exceed the collisions, and methods that all reach that limit may still differ on the barrier. Tunnelling, other conformers and a weakly bound molecule's free gliding are left out, so the spread isn't the whole error. These are single steps on an ideal face, and not rates of growth.", "celsius": [150, 250, 350], "pressures_Pa": {"precursor": 10, "inhibitor": 100}}, "surfaces": {"TiN(100)": {"is": "bare TiN(100)", "work_function_eV": {"r²SCAN+rVV10": 2.79}}, "Si₃N₄": {"is": "amorphous Si₃N₄ with 4.3 NH₂ and 4.3 NH per nm²", "note": "This is one patch of 1.2 nm² of one glass, whose sites differ from each other and from other patches'. Its top has tetrahedra that share an edge, which may be unusually reactive.", "slab's_band_edges_from_the_vacuum_eV": {"r²SCAN+rVV10": {"highest_filled": -4.53, "lowest_empty": -0.76}, "HSE06-D3(BJ)": {"highest_filled": -5.15, "lowest_empty": -0.75}}}}, "precursor_on_the_clean_surfaces": {"TiN(100)": {"cell": "1.16 nm², 104 atoms before the gas, 3×3 k-points and 540 eV", "whole_molecule": {"held_by": "2 bonds between its C and the face's Ti and 3 bonds between its O and the face's Ti", "shortest_distances_Å": {"its C to the face's Ti": 2.13, "its O to the face's Ti": 2.13}, "its_most_stretched_bond": "C–O, by 8%", "bader_charge_of_the_bound_molecule_e": -1.15, "binding_energy_eV": {"r²SCAN+rVV10": -1.53, "rev-vdW-DF2": -1.04, "optB88-vdW": -1.26, "spread": "0.49 eV (32%)"}, "vibrations": "calculated", "desorption": {"log10_prefactor_per_second_at_250_C": 19.3, "log10_rate_constant_per_second": {"r²SCAN+rVV10": [1.7, 5.1, 7.4], "rev-vdW-DF2": [7.6, 9.9, 11.4], "optB88-vdW": [5.0, 7.8, 9.6], "spread": [5.9, 4.8, 4.0]}}}, "fastest_reaction_by_r²SCAN+rVV10_at_250_C": {"equation": "Ru(tmm)(CO)₃ → Ru(tmm)(CO)₂* + CO*", "doubts": ["Some of these results are doubtful; see the notes after them."], "sort": "scission of its Ru–CO bond", "lengths_at_its_top_Å": {"Ru–C, parting": 2.74}, "bader_charge_of_the_gas's_atoms_at_its_end_e": -1.15, "reaction_energy_eV": {"r²SCAN+rVV10": -1.75, "rev-vdW-DF2": -1.32, "optB88-vdW": -1.57, "spread": "0.43 eV (25%)"}, "vibrations": "calculated", "log10_prefactor_per_second_at_250_C": 13.1, "notes_on_the_results": {"doubts": ["By r²SCAN+rVV10 at 250 °C its product mostly falls back, so its rate rests on the assumed further step, and would be higher if that is quicker, as when its parts move apart on the metal or one of them desorbs.", "Its reaction energy is that of a lower form of the product, to which no way was calculated."]}}, "other_reactions": [{"equation": "Ru(tmm)(CO)₃ → RuC₇H₆O₃*, with new covalent bonds", "r²SCAN+rVV10": {"reaction_energy_eV": -1.32}, "notes_on_the_results": {"doubts": ["At 250 °C its product mostly falls back."]}}, {"equation": "Ru(tmm)(CO)₃ → C₇H₅O₃Ru* + H*, by C–H scission, with the H going to the face's N", "r²SCAN+rVV10": {"reaction_energy_eV": 0.11}, "notes_on_the_results": {"doubts": ["At 250 °C its product mostly falls back."]}}]}, "Si₃N₄": {"cell": "1.16 nm², 105 atoms before the gas, 1×1 k-points and 540 eV", "whole_molecule": {"held_by": "no bond or hydrogen bond, going by distances", "shortest_distances_Å": {"its H to the face's N": 2.42}, "bader_charge_of_the_bound_molecule_e": -0.03, "binding_energy_eV": {"r²SCAN+rVV10": -0.68, "rev-vdW-DF2": -0.58, "optB88-vdW": -0.78, "HSE06-D3(BJ)": -0.76, "ωB97M-V": -0.72, "spread": "0.20 eV (29%)"}, "vibrations": "calculated", "desorption": {"log10_prefactor_per_second_at_250_C": 17.0, "log10_rate_constant_per_second": {"r²SCAN+rVV10": [10.3, 11.6, 12.4], "rev-vdW-DF2": [11.5, 12.6, "at once"], "optB88-vdW": [9.1, 10.6, 11.7], "HSE06-D3(BJ)": [9.3, 10.8, 11.8], "ωB97M-V": [9.8, 11.2, 12.1], "spread": [2.4, 2.0, null]}}}, "fastest_reaction_by_r²SCAN+rVV10_at_250_C": {"equation": "Ru(tmm)(CO)₃ → Ru(tmm)(CO)₂* + CO", "sort": "loss of its CO to the gas", "lengths_at_its_top_Å": {"Ru–C, parting": 2.59, "Ru–N, forming": 2.79}, "reaction_energy_with_the_by_product_in_the_gas_eV": {"r²SCAN+rVV10": 0.4, "rev-vdW-DF2": 0.5, "optB88-vdW": 0.27, "HSE06-D3(BJ)": 0.17, "ωB97M-V": 0.06, "spread": "0.44 eV (110%)"}, "desorption_barrier_of_the_by_product_eV": {"r²SCAN+rVV10": 0.23, "rev-vdW-DF2": 0.2, "optB88-vdW": 0.27, "HSE06-D3(BJ)": 0.23, "ωB97M-V": 0.22, "spread": "0.07 eV (30%)"}, "vibrations": "calculated", "log10_prefactor_per_second_at_250_C": 13.0}, "other_reactions": [{"equation": "N–H* + Ru(tmm)(CO)₃ → N–Ru(CO)₃(tmm·H)*", "doubts": ["Some of these results are doubtful; see the notes after them."], "r²SCAN+rVV10": {"reaction_energy_eV": -0.41}, "notes_on_the_results": {"doubts": ["At 250 °C its product mostly falls back.", "Its saddle is very loose, or another motion's.", "Its reaction energy is that of a lower form of the product, to which no way was calculated."]}}, {"equation": "Ru(tmm)(CO)₃ → RuC₇H₆O₃(NH₂)*, with what it took from the face in brackets", "r²SCAN+rVV10": {"reaction_energy_eV": -0.61}}]}}, "inhibitor_on_the_clean_surfaces": {"TiN(100)": {"cell": "1.16 nm², 104 atoms before the gas, 3×3 k-points and 510 eV", "doubts": ["Some of these results are doubtful; see the notes after them."], "whole_molecule": {"held_by": "1 bond between its N and the face's Ti", "shortest_distances_Å": {"its N to the face's Ti": 2.24}, "bader_charge_of_the_bound_molecule_e": -0.01, "binding_energy_eV": {"r²SCAN+rVV10": -1.14, "rev-vdW-DF2": -1.03, "optB88-vdW": -1.11, "spread": "0.11 eV (10%)"}, "vibrations": "calculated", "desorption": {"log10_prefactor_per_second_at_250_C": 16.7, "log10_rate_constant_per_second": {"r²SCAN+rVV10": [4.5, 6.9, 8.4], "rev-vdW-DF2": [5.8, 7.9, 9.3], "optB88-vdW": [4.8, 7.1, 8.6], "spread": [1.3, 1.0, 0.9]}}}, "fastest_reaction_by_r²SCAN+rVV10_at_250_C": {"equation": "imidazole → N₂C₃H₃* + H*, by N–H scission, with the H going to the face's N", "doubts": ["Some of these results are doubtful; see the notes after them."], "sort": "scission of its N–H bond at the face's N", "lengths_at_its_top_Å": {"N–H, parting": 1.31, "H–N, forming": 1.29}, "bader_charge_of_the_gas's_atoms_at_its_end_e": -0.36, "vibrations": "calculated and estimated", "log10_prefactor_per_second_at_250_C": 12.5, "notes_on_the_results": {"doubts": ["By r²SCAN+rVV10 at 250 °C its H could return within a second, so its rate holds only if that H is carried off."]}}, "other_reactions": [{"equation": "imidazole → C₃H₃N₂* + H*, by C–H scission, on the face's metal atoms"}, {"equation": "imidazole → C₃H₃N₂* + H*, by C–H scission, with the H going to the face's N", "notes_on_the_results": {"doubts": ["At 250 °C its product mostly falls back."]}}], "notes_on_the_results": {"doubts": ["The program warned of the electronic state or energy of the bound molecule (density in vacuum)."]}}, "Si₃N₄": {"cell": "1.16 nm², 105 atoms before the gas, 1×1 k-points and 510 eV", "whole_molecule": {"held_by": "1 hydrogen bond between its H and the face's N and 3 hydrogen bonds between its N and the face's H", "shortest_distances_Å": {"its H to the face's N": 2.04, "its N to the face's H": 2.25}, "bader_charge_of_the_bound_molecule_e": -0.02, "binding_energy_eV": {"r²SCAN+rVV10": -0.96, "rev-vdW-DF2": -0.9, "optB88-vdW": -1.0, "HSE06-D3(BJ)": -1.03, "ωB97M-V": -0.96, "spread": "0.13 eV (14%)"}, "vibrations": "calculated", "desorption": {"log10_prefactor_per_second_at_250_C": 17.1, "log10_rate_constant_per_second": {"r²SCAN+rVV10": [7.0, 9.0, 10.3], "rev-vdW-DF2": [7.8, 9.6, 10.8], "optB88-vdW": [6.6, 8.7, 10.0], "HSE06-D3(BJ)": [6.2, 8.3, 9.7], "ωB97M-V": [7.1, 9.1, 10.3], "spread": [1.6, 1.3, 1.1]}}}, "fastest_reaction_by_r²SCAN+rVV10_at_250_C": {"equation": "imidazole → N₂C₃H₃* + H*, by N–H scission, opening one of the face's Si–N bonds", "doubts": ["Some of these results are doubtful; see the notes after them."], "sort": "scission of its N–H bond", "lengths_at_its_top_Å": {"N–H, parting": 1.47, "N–Si, parting": 1.84, "H–N, forming": 1.19, "N–Si, forming": 3.14}, "bader_charge_of_the_gas's_atoms_at_its_end_e": -0.48, "vibrations": "calculated", "log10_prefactor_per_second_at_250_C": 12.5, "notes_on_the_results": {"doubts": ["By r²SCAN+rVV10 at 250 °C its product mostly falls back, so its rate rests on the assumed further step, and would be higher if that is quicker.", "Its reaction energy is that of a lower form of the product, to which no way was calculated."]}}, "other_reactions": [{"equation": "NH₂* + imidazole → N₂C₃H₃* + NH₃", "r²SCAN+rVV10": {"reaction_energy_with_the_by_product_in_the_gas_eV": -0.41}}]}}, "inhibitor_layers": {"TiN(100)": {"form": "a layer of C₃H₃N₂ from imidazole, held by N–Ti bonds (imidazole → C₃H₃N₂* + ½ H₂)", "molecules_in_the_cell": 7, "height_Å": 3.8, "bonds_to_the_face": {"N–Ti": {"for_each_molecule": 1.3, "mean_Å": 2.26}, "C–Ti": {"for_each_molecule": 0.3, "mean_Å": 2.59}}, "share_of_the_face_hidden_from_above": 0.88, "widest_opening_from_above_Å": 1.6, "widest_opening_with_one_missing_Å": 4.9, "energy_of_adding_the_first_eV": {"r²SCAN+rVV10": -1.32, "rev-vdW-DF2": -1.05, "optB88-vdW": -1.2, "spread": "0.27 eV (20%)"}}, "Si₃N₄": {"form": "a layer of C₃H₃N₂ and H from imidazole, held by N–Si bonds, in which each molecule has opened one of the face's own bonds (imidazole → C₃H₃N₂* + H*)", "doubts": ["Some of these results are doubtful; see the notes after them."], "molecules_in_the_cell": 2, "molecules_per_nm2": 1.7, "height_Å": 3.6, "bonds_to_the_face": {"N–Si": {"for_each_molecule": 1.0, "mean_Å": 1.77}}, "share_of_the_face_hidden_from_above": 0.4, "widest_opening_from_above_Å": 6.1, "widest_opening_with_one_missing_Å": 8.6, "face's_protons_left_in_the_cell": {"N–H": 17}, "energy_of_adding_the_first_eV": {"r²SCAN+rVV10": -1.41, "rev-vdW-DF2": -1.15, "optB88-vdW": -1.32, "HSE06-D3(BJ)": -1.42, "ωB97M-V": -1.43, "spread": "0.28 eV (20%)"}, "notes_on_the_results": {"doubts": ["By r²SCAN+rVV10 this form wouldn't be taken up in 100 s at 100 Pa and then stay for a second, between 100 and 300 °C, so the layer may not form.", "The layer that we call full hides 40% of the face, not counting the face's own groups, and has an opening 6.1 Å wide. One more molecule can be added, and only our criterion on its energy stops the layer there.", "Its first molecule's energy is -1.41 eV in r²SCAN+rVV10, where the separate calculation of its reactions on the clean face gave -0.79, at another site or in another pose or cell."]}}}, "precursor_on_a_full_layer": {"TiN(100)": {"cell": "1.78 nm², with 216 atoms in the slab and its layer, 2×2 k-points and a cutoff of 540 eV", "not_searched": ["The clean face's reaction Ru(tmm)(CO)₃ → C₇H₅O₃Ru* + H*, by C–H scission, with the H going to the face's N wasn't searched here.", "The clean face's reaction Ru(tmm)(CO)₃ → RuC₇H₆O₃*, with new covalent bonds wasn't searched here."], "whole_molecule": "No adsorbed state in which it stays whole is given.", "other_reactions": [{"equation": "Ru(tmm)(CO)₃ → its products* (C–C formed)", "doubts": ["Some of these results are doubtful; see the notes after them."], "notes_on_the_results": {"doubts": ["No barrier was found.", "At 250 °C its product mostly falls back.", "That nothing hinders its way from the gas is the learned potential's finding alone.", "Other bonds changed too, or an inhibitor was pushed up, and the energies include that."]}}], "notes_on_the_results": {"doubts": ["No sound bound state of the whole precursor was found, but a pose reacted as DFT relaxed it."]}}, "Si₃N₄": "It wasn't calculated, since this layer isn't shown to stay at any of these temperatures, by any of the methods."}, "precursor_on_a_layer_with_one_molecule_missing": {"Si₃N₄": "It wasn't calculated, since this layer isn't shown to stay at any of these temperatures, by any of the methods."}, "comparison": {"about": "These are calculated steps on ideal slabs, and no forecast of whether or where a film grows, even where the methods agree. A rule that we built on such steps called 22 of 50 published cases of selective deposition rightly (44%), where always saying “no selectivity” gets 25. What follows comes from the same states as the rates above. The precursor's uptake is how often an empty site gains it for at least a second. Where the bound molecule stays that long, every collision is assumed to count, less any that a calculated saddle before that state turns back. Otherwise it's the collisions times the chance of its likeliest reaction that leaves its central atom there. It has a range where a product can fall back or carry that atom off, or where the whole molecule, if it ignored its neighbours, would fill most sites but leaves within a second, as the further step that uses that state up takes a second or no time. Where r²SCAN+rVV10 has a by-product leave within that second, its calculated exit is the further step, and gives no range. By our own criterion the inhibitor stays where a lone molecule takes the layer's form within 100 s at 100 Pa, and then can't return to the gas within a second. A form that loses an H to a metal, or an acidic one to a bare metallic nitride's N or a metal's adsorbed O (whose hop to the metal is assumed), stays instead unless it's over 0.2 eV uphill in free energy, with that H adsorbed or gone as H₂ at 0.1 Pa, and always where we lack the H's energy. The layer is then taken to be complete, unless heat removes one of its molecules, or takes one over the top of a scission on a metal (other than a β hydrogen's), within a second, which may only thin it, and the precursor then has no rate. Nor has it where a form that wouldn't last crosses such a top, or loses one of two fragments other than H, sooner than it returns to the gas. Otherwise, where no form stays the surface is taken to be clean, though a few molecules may still break there, and where only another form does, whose layer wasn't calculated, the precursor has no rate. A layer is full by our own cut-off on what a further molecule gains, and a missing molecule's site is as it was before the inhibitor came. Further bonds, cross-links and reactions of a molecule's leftover ligands are left out, and only a few sorts of loss were searched. A form that has given off a by-product is assumed not to return, though on a hydroxylated oxide it might, by taking a neighbouring OH's proton.", "the_inhibitor's_fate": {"TiN(100)": {"note": "These leave out its decomposition, which has no calculated rate.", "r²SCAN+rVV10": ["stays unless it decomposes", "stays unless it decomposes", "stays unless it decomposes"], "rev-vdW-DF2": ["stays unless it decomposes", "stays unless it decomposes", "stays unless it decomposes"], "optB88-vdW": ["stays unless it decomposes", "stays unless it decomposes", "stays unless it decomposes"]}, "Si₃N₄": {"r²SCAN+rVV10": ["has no known fate (its layer's energies and a lone molecule's disagree)", "has no known fate (its layer's energies and a lone molecule's disagree)", "doesn't stay"], "rev-vdW-DF2": ["has no known fate (its layer's energies and a lone molecule's disagree)", "doesn't stay by the paths that were found", "doesn't stay"], "optB88-vdW": ["has no known fate (its layer's energies and a lone molecule's disagree)", "doesn't stay by the paths that were found", "doesn't stay"], "HSE06-D3(BJ)": ["has no known fate (its layer's energies and a lone molecule's disagree)", "has no known fate (its layer's energies and a lone molecule's disagree)", "doesn't stay"], "ωB97M-V": ["has no known fate (its layer's energies and a lone molecule's disagree)", "has no known fate (its layer's energies and a lone molecule's disagree)", "doesn't stay"]}}, "log10_of_the_precursor's_uptake_on_TiN(100)_over_that_on_Si₃N₄": {"without the inhibitor": {"r²SCAN+rVV10": ["9.8 to 14.6", "7.6 to 13.8", "4.3 to 12.1"], "rev-vdW-DF2": ["6.8 to 14.6", "3.6 to 12.0", "0.9 to 9.7"], "optB88-vdW": ["6.6 to 12.8", "3.6 to 11.2", "0.9 to 9.0"], "spread": [3.2, 4.0]}}, "at_250_C": {"the inhibitor": "By r²SCAN+rVV10, on TiN(100) the inhibitor stays unless it decomposes, and on Si₃N₄ it has no known fate (its layer's energies and a lone molecule's disagree). On TiN(100) the layer's form lasts only if the H that it loses is carried off. On TiN(100) no rate is given for the layer's loss by heat or H₂. By rev-vdW-DF2 and optB88-vdW, on Si₃N₄ it doesn't stay by the paths that were found.", "without the inhibitor": "By r²SCAN+rVV10, on TiN(100) the precursor is taken up by reacting (Ru(tmm)(CO)₃ → Ru(tmm)(CO)₂* + CO*), at about 10^3 s⁻¹, or at about 10^4 s⁻¹ if the product of another path (Ru(tmm)(CO)₃ → RuC₇H₆O₃*, with new covalent bonds), which can fall back, is used up at once. On Si₃N₄ the precursor is taken up by reacting (Ru(tmm)(CO)₃ → Ru(tmm)(CO)₂* + CO), at about 10^-10 s⁻¹, or at about 10^-5 s⁻¹ if the product of another path (N–H* + Ru(tmm)(CO)₃ → N–Ru(CO)₃(tmm·H)*), which can fall back, is used up at once. Its calculated uptake is at least tenfold faster on TiN(100) by all 3 methods."}}, "run_times": {"about": "Measured hours of all the calculations that this pair draws on, most of which other records share. A card is a GPU.", "programs": ["dft", "dft", "PET-MAD-S 1.6.0", "dft-python", "simple-dftd3 1.7"], "r²SCAN+rVV10": {"core_hours": 1516.57}, "rev-vdW-DF2": {"core_hours": 186.15}, "optB88-vdW": {"core_hours": 212.96}, "HSE06-D3(BJ)": {"core_hours": 33.16, "card_hours": 0.06}, "ωB97M-V": {"core_hours": 69.83, "card_hours": 0.12}, "searches, and other runs": {"core_hours": 587.3, "card_hours": 0.28}}}